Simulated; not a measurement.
{"formula": "CaRh3SnGe", "space_group": "P-6m2", "property": "relaxed structure and formation energy", "method": {"name": "r²SCAN", "program": "dft", "known_error": "On alloys and other crystals with few anions or none in our tests, it missed measured formation enthalpies by 0.05 eV per atom and volumes by 1.5% on average. Its competing phases and elements may have used any of our builds. Put on one zero, their energies agreed within 0.13 meV per atom in nine of ten, but about one magnetic run in fifty ended in another state."}, "notes": ["A learned potential took the relaxation's first steps, and DFT finished it. No distortion of lower symmetry was looked for, except any that an order of spins or orbitals brings, so the crystal may be unstable against one.", "The values with spin–orbit coupling rest on a further run, with no atom moved. All the others leave it out.", "The hull is built from a list of measured and predicted phases of these elements, in the same method. Most of those were relaxed by a learned potential and then loosely by DFT, which in a few left the potential's cell as it was.", "In our tests the cohesive energies of 22 transition metals missed by 0.4 eV per atom on average, and a compound carries its elements' errors in proportion.", "The states at the Fermi level are averaged over about 0.1 eV.", "The formation energy is relative to fcc Ca, fcc Rh, grey Sn and diamond Ge.", "Our list of phases has no other structure of this formula, so none was compared.", "r²SCAN puts grey tin, the reference for Sn, about 0.1 eV per atom too far below white tin, the metal (against the real difference in Mehl et al., arXiv:2010.07168). So a metal's formation energy can be about 0.1 eV too high for each Sn atom, as our fit to measured intermetallics also finds, with a wide scatter. That changes its energy above the hull only where elemental Sn is a competing phase."], "structure": {"cell": {"a": 5.753, "c": 3.863}, "sites": [["Ca", "1a", 0, 0, 0], ["Rh", "3k", 0.5073, 0.4927, 0.5], ["Sn", "1c", "1/3", "2/3", 0], ["Ge", "1e", "2/3", "1/3", 0]], "relaxed_in": "r²SCAN", "before_relaxation": {"source": "a calculated one from the Open Quantum Materials Database", "space_group": "P-6m2", "cell": {"a": 5.809, "c": 3.892}, "sites": [["Ca", "1a", 0, 0, 0], ["Rh", "3k", 0.5072, 0.4928, 0.5], ["Sn", "1c", "1/3", "2/3", 0], ["Ge", "1e", "2/3", "1/3", 0]]}}, "values": {"formation_energy_eV_per_atom": -0.645, "energy_above_hull_meV_per_atom": 44, "cohesive_energy_eV_per_atom": 4.9, "band_gap_eV": 0.0, "states_at_fermi_level_per_eV_per_atom": 0.39, "unenhanced_sommerfeld_coefficient_mJ_per_K2_per_mol_of_atoms": 0.93, "density_g_per_cm3": 8.1, "volume_Å3_per_atom": 18.45, "magnetic_order": "none", "formation_energy_with_spin_orbit_eV_per_atom": -0.642, "band_gap_with_spin_orbit_eV": 0.0, "states_at_fermi_level_with_spin_orbit_per_eV_per_atom": 0.4, "dimensions_of_bonding": 3, "is_polar": false, "nearest_neighbours_Å": {"Rh–Ge": 2.5, "Rh–Sn": 2.6, "Ca–Sn": 3.32}, "neighbours": {"Ca": "3 Sn at 3.32 Å, 3 Ge at 3.32 Å, 12 Rh at 3.47 Å and 2 Ca at 3.86 Å", "Rh": "2 Ge at 2.50 Å, 2 Sn at 2.60 Å, 4 Rh (2 at 2.75 and 2 at 3.00 Å) and 4 Ca at 3.47 Å", "Sn": "6 Rh at 2.60 Å, 3 Ge at 3.32 Å and 3 Ca at 3.32 Å", "Ge": "6 Rh at 2.50 Å, 3 Sn at 3.32 Å and 3 Ca at 3.32 Å"}, "shortest_distances_of_other_pairs_Å": {"Sn–Sn": 3.86, "Ge–Ge": 3.86}, "lowest_mixture_of_other_formulas": [{"formula": "Ca5Rh19Ge12", "space_group": "P-62m", "share_of_atoms": 0.5, "formation_energy_eV_per_atom": -0.751, "structure_is_by_analogy": true}, {"formula": "CaRh3Sn2", "space_group": "P6mm", "share_of_atoms": 0.417, "formation_energy_eV_per_atom": -0.603, "structure_is_from": "Alexandria"}, {"formula": "CaRhSn", "space_group": "Pnma", "share_of_atoms": 0.083, "formation_energy_eV_per_atom": -0.751, "structure_is_from": "OQMD"}], "energy_above_that_mixture_meV_per_atom": 44}, "notes_on_the_results": {"notes": ["No lower state came from starting with parallel spins."]}, "run_times": {"relaxation_and_ground_state": ["The learned potential PET-MAD, first guess at the structure, which DFT may not use (6 atoms): 11 s on 4 vCPUs (Intel Xeon).", "r²SCAN single point, 5 runs (6 atoms): from 8 s (324 k-points, light settings) to 12 s (1,053 k-points) on 4 vCPUs (AMD EPYC), summing to 50 s.", "r²SCAN relaxation (6 atoms, 490 k-points, 5 steps): 17 s on 4 vCPUs (AMD EPYC).", "r²SCAN single point with band energies (6 atoms, 490 k-points, bands at 185 k-points): 17 s on 4 vCPUs (AMD EPYC).", "r²SCAN single point with density of states (6 atoms, 200 k-points, 1,600-point k-mesh for the density of states): 17 s on 4 vCPUs (AMD EPYC).", "r²SCAN+SOC single point with density of states (6 atoms, 200 k-points, 1,600-point k-mesh for the density of states): 16 s on 16 vCPUs (AMD EPYC).", "Together these used 12 vCPU-minutes."]}}